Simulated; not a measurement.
{"material": "amorphous SiO₂/largely crystalline HfO₂ with an oxide layer of 50% Lu and 50% Nd", "family": "dipole layers between amorphous silica and largely crystalline hafnia", "design": {"dopant": "Lu", "codopant": "Nd", "share": 50}, "added_cations_1e14_per_cm2": {"Lu": 3.63, "Nd": 3.63}, "method": "Learned potentials made this structure. NEP89 quenched the two films, and PET-MAD relaxed them, and then, with every mass set to 25 u, melted the middle of the stack at 5000 K, held it at 3200 K for 4.5 ps, cooled it to 1400 K in 9 ps and then to 100 K, and relaxed it. r²SCAN in our DFT code at 500 eV (PAW, Γ point, dipole correction) then relaxed it for up to 12 steps, towards 0.12 eV/Å. Atoms tagged 0 stayed where the potentials put them, and those tagged 2 moved as one body. The undoped stacks' and crystalline oxides' values were calculated beforehand in our DFT code, with the same PAW files. A threshold shift is the vacuum step of a blank, which is the same stack with a layer of HfO₂, less this stack's. The learned potential is poor for open 4f shells, so it melted La in place of Nd, and only the DFT relaxation tells the two apart. There Nd is trivalent, with its 4f electrons held in the core, so their levels are left out of the gap.", "check_against_measurements": "This method missed its check: for six elements, differences between mean shifts were 0.32 V off, where 0.25 was allowed and predicting no change gives 0.44. That supports a large change's direction, and not its size. The other quantities are unchecked. No measured shift was compared for Lu. No measured shift was compared for Nd.", "limits": "There is no silicon channel, gate metal or fixed charge, and the layer was put at the interface by hand. The potentials have no explicit long-range electrostatics. PET-MAD's energies favour large dipoles more than r²SCAN's do, so it probably exaggerates differences between layers. The slab's free faces can set its gap. The melt's height is fixed by an assumed volume for each oxide, which the added thickness mostly repeats.", "note": "This is one small glass. Its step scatters from glass to glass by 0.6 to 1.2 V, depending on the layer, so only the mean of many is a prediction. A state's shares are as our DFT code divides it among the atoms, and another division would give other shares.", "caution": "Some of these results are doubtful; see the notes after them.", "zero_of_the_shifts": "The blank only adds HfO₂ to HfO₂, which should shift nothing, yet its vacuum step lies 0.26 ± 0.05 V from that of the stack with no layer, for an unknown cause. So the zero of these shifts is unsure by about that much, and those from the blank were mostly more negative than the measured ones.", "threshold_shift_of_all_cells_V": {"mean": -0.295, "standard_error": 0.064, "cells": 128, "mean_from_the_stack_with_no_layer": -0.03}, "r2SCAN": {"vacuum_step_hafnia_less_silica_eV": -0.315, "slab_gap_eV": 3.87, "highest_filled_state_shares": {"O": 0.95, "Si": 0.0, "Hf": 0.05, "Nd": 0.0, "Lu": 0.0}, "lowest_empty_state_shares": {"O": 0.41, "Si": 0.0, "Hf": 0.57, "Nd": 0.02, "Lu": 0.0}, "threshold_shift_V": -0.419, "largest_force_left_eV_per_angstrom": 0.115, "dopants": {"Lu": {"effective_coordination_number": 5.24, "oxygen_bond_angstrom": 2.203, "share_of_its_oxygens_on_Si": 0.71, "share_of_its_oxygens_on_Hf": 0.41}, "Nd": {"effective_coordination_number": 6.27, "oxygen_bond_angstrom": 2.437, "share_of_its_oxygens_on_Si": 0.3, "share_of_its_oxygens_on_Hf": 0.7}}, "Si_O_Si_bridges": 41, "oxygens_on_one_Si": 14, "O_O_bonds": 0}, "structure_from_the_learned_potentials": {"cell_angstrom": [10.5, 10.5, 29.0], "elements": "O O Si O O O O O O O Si O O O Si Si O O Si Si O O Si Si O O Si O Si Si O Si Si Si Si Si O Si Si O Si O Si O O O O O Si O O O O O O Si O O O O O O O Si O O Si O O O O O O Hf Hf Hf O O O Hf O O O O O Hf O O O Hf Hf Hf O O O Hf O O O O O Hf O O O O O O O Hf O O O O Hf O Hf O O Hf Hf O O O Hf O O O O O Hf O Hf Hf Hf Hf O Hf O O O Hf O Hf O O Nd O O Lu O O O O Lu Nd O Nd Lu Lu Nd O O O", "tags": "10100010110100101111011010000011100011111111101011110000100000100001011122112221211122111112122221211212212122121111121221112222222111121112222111111111111111111111", "positions_angstrom": [[8.282, 8.8, 10.008], [10.096, 2.97, 6.099], [0.859, 9.512, 11.346], [10.276, 7.886, 8.222], [8.275, 9.634, 7.579], [0.673, 5.413, 7.341], [8.383, 4.752, 10.456], [6.567, 9.819, 5.434], [1.48, 6.528, 9.792], [1.128, 10.392, 12.653], [7.968, 6.648, 6.448], [6.184, 6.117, 10.829], [10.433, 0.871, 7.644], [6.603, 4.826, 8.44], [5.102, 6.817, 15.346], [10.237, 1.318, 6.089], [1.526, 2.475, 16.672], [8.783, 2.607, 12.934], [8.328, 1.572, 11.788], [1.654, 3.65, 11.797], [8.426, 7.992, 5.592], [4.216, 1.545, 11.061], [5.533, 2.372, 11.662], [3.906, 7.888, 7.998], [6.143, 7.863, 14.723], [9.047, 0.356, 5.465], [1.273, 0.52, 8.475], [5.052, 3.951, 6.619], [8.095, 9.594, 5.966], [8.754, 8.41, 8.531], [5.95, 3.601, 10.647], [2.713, 7.334, 10.57], [3.343, 2.364, 9.912], [2.573, 0.771, 5.935], [4.541, 2.48, 7.069], [5.128, 10.182, 6.099], [2.174, 8.602, 11.39], [8.827, 2.467, 14.572], [8.565, 9.063, 11.569], [5.664, 5.901, 16.521], [6.827, 4.912, 10.033], [4.708, 5.743, 14.111], [6.524, 9.213, 13.879], [2.952, 3.758, 10.72], [1.913, 2.286, 12.62], [2.347, 10.496, 7.37], [7.356, 8.633, 12.524], [4.578, 6.407, 7.849], [9.464, 3.61, 10.089], [7.325, 2.336, 15.12], [3.225, 6.432, 11.796], [8.825, 2.158, 10.382], [7.896, 7.128, 8.017], [5.435, 1.147, 6.781], [3.135, 2.264, 6.273], [9.962, 4.317, 7.061], [8.937, 0.107, 11.944], [4.354, 2.448, 8.676], [2.32, 7.533, 7.759], [6.473, 6.124, 6.091], [8.878, 5.3, 6.338], [1.109, 0.936, 5.254], [3.865, 8.056, 9.618], [0.96, 6.769, 8.235], [9.624, 3.639, 8.508], [4.681, 8.892, 6.984], [5.628, 5.337, 7.242], [1.976, 1.74, 9.321], [3.78, 10.468, 5.175], [10.095, 8.488, 11.768], [5.168, 10.055, 13.593], [0.786, 10.086, 9.774], [5.752, 5.729, 21.814], [7.007, 2.227, 23.396], [5.0, 2.275, 19.276], [1.219, 1.981, 19.823], [8.475, 5.731, 22.001], [5.753, 2.228, 21.813], [5.715, 0.478, 23.77], [2.003, 7.861, 17.0], [5.713, 7.484, 23.77], [10.3, 2.436, 18.573], [9.775, 7.154, 20.027], [5.405, 9.203, 18.533], [0.46, 3.98, 23.762], [9.591, 7.479, 22.289], [3.047, 9.526, 17.507], [8.388, 9.402, 18.651], [6.988, 3.863, 19.69], [3.416, 9.34, 19.498], [3.016, 0.985, 16.676], [7.009, 9.226, 23.396], [6.8, 0.996, 19.484], [3.227, 2.23, 22.01], [5.756, 9.224, 21.812], [9.59, 3.979, 22.288], [0.461, 0.479, 23.763], [8.344, 5.276, 17.794], [8.477, 9.228, 22.002], [1.792, 4.046, 19.714], [8.086, 2.434, 17.618], [4.339, 7.482, 22.3], [0.299, 9.095, 17.281], [8.157, 7.477, 23.818], [2.902, 3.979, 23.822], [4.122, 7.615, 20.238], [5.714, 3.982, 23.771], [4.292, 0.513, 20.225], [8.154, 3.979, 23.814], [1.752, 9.228, 23.395], [6.97, 7.18, 19.815], [0.46, 7.479, 23.763], [4.412, 3.895, 20.239], [2.756, 6.116, 18.111], [1.045, 5.936, 19.642], [9.938, 1.353, 14.94], [8.37, 2.272, 19.604], [0.503, 5.723, 21.806], [1.583, 10.488, 19.619], [1.753, 5.727, 23.394], [7.009, 5.729, 23.395], [9.532, 4.128, 20.237], [5.022, 1.342, 17.15], [2.938, 2.026, 18.625], [9.59, 0.48, 22.29], [3.225, 9.232, 22.01], [2.901, 0.48, 23.825], [3.226, 5.731, 22.008], [0.5, 2.227, 21.808], [8.156, 0.478, 23.817], [4.341, 0.48, 22.301], [0.473, 5.175, 17.838], [9.556, 3.865, 17.211], [10.389, 9.246, 19.237], [6.79, 9.19, 19.82], [4.342, 3.982, 22.298], [5.104, 3.174, 12.974], [2.46, 4.05, 17.653], [4.475, 3.816, 17.686], [0.502, 9.224, 21.808], [8.473, 2.228, 22.001], [1.754, 2.229, 23.394], [2.899, 7.479, 23.823], [8.149, 5.571, 19.711], [1.589, 7.934, 19.221], [9.643, 3.796, 15.183], [10.449, 9.624, 14.723], [3.638, 7.468, 15.667], [2.452, 4.681, 15.625], [2.43, 6.274, 14.172], [7.691, 9.907, 14.793], [6.733, 1.332, 11.772], [9.654, 0.621, 20.221], [1.55, 4.7, 13.015], [3.19, 0.525, 13.387], [5.039, 5.863, 18.953], [1.073, 7.503, 15.226], [7.108, 0.367, 16.878], [4.83, 5.19, 12.061], [1.393, 3.053, 14.642], [5.33, 3.559, 15.49], [2.129, 10.404, 15.162], [0.339, 3.781, 10.876], [3.497, 2.035, 14.951]]}, "structure_after_r2SCAN": {"cell_angstrom": [10.5, 10.5, 29.0], "elements": "O O Si O O O O O O O Si O O O Si Si O O Si Si O O Si Si O O Si O Si Si O Si Si Si Si Si O Si Si O Si O Si O O O O O Si O O O O O O Si O O O O O O O Si O O Si O O O O O O Hf Hf Hf O O O Hf O O O O O Hf O O O Hf Hf Hf O O O Hf O O O O O Hf O O O O O O O Hf O O O O Hf O Hf O O Hf Hf O O O Hf O O O O O Hf O Hf Hf Hf Hf O Hf O O O Hf O Hf O O Nd O O Lu O O O O Lu Nd O Nd Lu Lu Nd O O O", "tags": "10100010110100101111011010000011100011111111101011110000100000100001011122112221211122111112122221211212212122121111121221112222222111121112222111111111111111111111", "positions_angstrom": [[8.265, 8.816, 9.995], [10.096, 2.97, 6.099], [0.814, 9.529, 11.334], [10.276, 7.886, 8.222], [8.275, 9.634, 7.579], [0.673, 5.413, 7.341], [8.364, 4.753, 10.458], [6.567, 9.819, 5.434], [1.48, 6.541, 9.791], [1.073, 10.445, 12.608], [7.968, 6.648, 6.448], [6.155, 6.121, 10.801], [10.433, 0.871, 7.644], [6.603, 4.826, 8.44], [5.038, 6.896, 15.284], [10.237, 1.318, 6.089], [1.426, 2.652, 16.552], [8.726, 2.674, 12.82], [8.287, 1.582, 11.727], [1.631, 3.717, 11.712], [8.426, 7.992, 5.592], [4.181, 1.569, 11.052], [5.515, 2.374, 11.647], [3.906, 7.888, 7.998], [6.066, 7.933, 14.633], [9.047, 0.356, 5.465], [1.273, 0.52, 8.475], [5.052, 3.951, 6.619], [8.095, 9.594, 5.966], [8.754, 8.41, 8.531], [5.944, 3.592, 10.624], [2.699, 7.379, 10.556], [3.325, 2.385, 9.898], [2.573, 0.771, 5.935], [4.541, 2.48, 7.069], [5.128, 10.182, 6.099], [2.13, 8.618, 11.391], [8.718, 2.605, 14.464], [8.53, 9.093, 11.56], [5.608, 6.027, 16.481], [6.812, 4.906, 10.033], [4.666, 5.773, 14.086], [6.468, 9.31, 13.856], [2.945, 3.812, 10.65], [1.875, 2.361, 12.535], [2.347, 10.496, 7.37], [7.299, 8.718, 12.502], [4.578, 6.407, 7.849], [9.422, 3.597, 10.075], [7.201, 2.463, 14.966], [3.25, 6.488, 11.763], [8.774, 2.14, 10.306], [7.896, 7.128, 8.017], [5.435, 1.147, 6.781], [3.135, 2.264, 6.273], [9.962, 4.317, 7.061], [8.93, 0.135, 11.921], [4.354, 2.448, 8.676], [2.32, 7.533, 7.759], [6.473, 6.124, 6.091], [8.878, 5.3, 6.338], [1.109, 0.936, 5.254], [3.847, 8.11, 9.606], [0.96, 6.769, 8.235], [9.624, 3.639, 8.508], [4.681, 8.892, 6.984], [5.628, 5.337, 7.242], [1.97, 1.746, 9.307], [3.78, 10.468, 5.175], [10.053, 8.505, 11.759], [5.119, 10.163, 13.558], [0.776, 10.076, 9.75], [5.625, 6.04, 21.607], [6.88, 2.538, 23.188], [4.88, 2.542, 19.102], [1.061, 2.242, 19.631], [8.348, 6.042, 21.794], [5.626, 2.538, 21.606], [5.588, 0.789, 23.563], [1.924, 8.046, 16.837], [5.586, 7.795, 23.563], [10.166, 2.777, 18.385], [9.65, 7.469, 19.826], [5.337, 9.568, 18.304], [0.333, 4.29, 23.555], [9.464, 7.79, 22.082], [2.959, 9.715, 17.327], [8.267, 9.738, 18.446], [6.871, 4.226, 19.468], [3.308, 9.606, 19.308], [2.914, 1.199, 16.573], [6.882, 9.537, 23.188], [6.698, 1.314, 19.298], [3.1, 2.541, 21.803], [5.628, 9.535, 21.605], [9.463, 4.29, 22.08], [0.334, 0.79, 23.556], [8.289, 5.633, 17.574], [8.35, 9.539, 21.795], [1.646, 4.291, 19.548], [7.942, 2.779, 17.421], [4.212, 7.793, 22.093], [0.198, 9.308, 17.075], [8.03, 7.788, 23.612], [2.775, 4.29, 23.615], [4.048, 7.908, 20.026], [5.587, 4.292, 23.564], [4.174, 0.786, 20.031], [8.027, 4.29, 23.607], [1.625, 9.539, 23.188], [6.811, 7.47, 19.56], [0.333, 7.79, 23.556], [4.272, 4.182, 20.042], [2.688, 6.335, 17.998], [0.928, 6.187, 19.466], [9.807, 1.503, 14.899], [8.24, 2.615, 19.403], [0.376, 6.034, 21.599], [1.453, 10.748, 19.361], [1.626, 6.038, 23.187], [6.882, 6.04, 23.188], [9.412, 4.464, 20.035], [4.937, 1.608, 17.0], [2.824, 2.278, 18.488], [9.463, 0.791, 22.082], [3.098, 9.543, 21.803], [2.774, 0.791, 23.618], [3.098, 6.042, 21.801], [0.373, 2.538, 21.601], [8.029, 0.789, 23.61], [4.214, 0.791, 22.094], [0.398, 5.463, 17.644], [9.438, 4.182, 17.015], [10.276, 9.518, 19.023], [6.67, 9.472, 19.619], [4.214, 4.292, 22.091], [5.091, 3.191, 12.948], [2.351, 4.281, 17.515], [4.346, 4.032, 17.534], [0.375, 9.535, 21.601], [8.346, 2.539, 21.794], [1.627, 2.54, 23.187], [2.772, 7.79, 23.616], [8.043, 5.916, 19.478], [1.477, 8.186, 19.029], [9.511, 3.976, 14.993], [10.353, 9.783, 14.667], [3.574, 7.569, 15.558], [2.281, 4.858, 15.497], [2.35, 6.411, 14.046], [7.619, 10.001, 14.785], [6.697, 1.314, 11.727], [9.556, 0.95, 20.007], [1.502, 4.8, 12.885], [3.124, 0.629, 13.335], [4.916, 6.064, 18.828], [1.018, 7.716, 15.04], [7.017, 0.654, 16.776], [4.808, 5.194, 12.047], [1.276, 3.175, 14.532], [5.237, 3.651, 15.417], [2.002, 10.616, 15.075], [0.316, 3.778, 10.804], [3.412, 2.207, 14.852]]}, "notes_on_the_results": {"known_limit": "Where our DFT code holds a lanthanide's 4f shell in the core, it uses pslibrary's PAW files with an added f projector. That projector was set by agreement with VASP, so a repeat in VASP isn't wholly independent. "}, "run_times": ["melt and quench of 2 cells with the learned potential PET-MAD, 64 runs (164 atoms): 2,451 to 6,297 s each on 4 vCPUs (AMD EPYC, Intel Xeon).", "r²SCAN relaxation in our DFT code, 128 runs (164 atoms): 128 to 1,250 s each on 16 vCPUs (AMD EPYC, Intel Xeon).", "HSE06 single point in our DFT code, 4 runs (164 atoms): 422 to 1,020 s each on 16 vCPUs (AMD EPYC, Intel Xeon)."]}